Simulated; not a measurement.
{"formula": "Zr(SeO4)2", "space_group": "Pnma", "property": "relaxed structure and formation energy", "method": {"name": "r²SCAN", "program": "dft", "known_error": "On oxides and halides in our tests, it missed measured formation enthalpies by 0.07 eV per atom and volumes by 1% on average. Its competing phases and elements may have used any of our builds. Put on one zero, their energies agreed within 0.13 meV per atom in nine of ten, but about one magnetic run in fifty ended in another state."}, "notes": ["A learned potential took the relaxation's first steps, and DFT finished it. No distortion of lower symmetry was looked for, except any that an order of spins or orbitals brings, so the crystal may be unstable against one.", "The hull is built from a list of measured and predicted phases of these elements, in the same method. Most of those were relaxed by a learned potential and then loosely by DFT, which in a few left the potential's cell as it was.", "In our tests the cohesive energies of 22 transition metals missed by 0.4 eV per atom on average, and a compound carries its elements' errors in proportion.", "A label such as Se1 counts that element's sites, in the structure's order.", "Our list of phases has no other structure of this formula, so none was compared.", "The gap in r²SCAN is typically 20 to 30% too narrow, by our tests."], "structure": {"cell": {"a": 8.917, "b": 5.684, "c": 11.428}, "sites": [["Zr", "4c", 0.2437, 0.25, 0.105], ["Se", "4c", 0.0005, 0.25, 0.8457], ["Se", "4c", 0.1494, 0.25, 0.4064], ["O", "4c", 0.0611, 0.25, 0.9816], ["O", "4c", 0.1238, 0.25, 0.745], ["O", "4c", 0.2752, 0.25, 0.3021], ["O", "4c", 0.4783, 0.25, 0.1464], ["O", "8d", 0.113, 0.5213, 0.168], ["O", "8d", 0.1708, 0.0129, 0.4858]], "relaxed_in": "r²SCAN", "before_relaxation": {"source": "a calculated one from the Open Quantum Materials Database", "space_group": "Pnma", "cell": {"a": 8.835, "b": 5.635, "c": 11.246}, "sites": [["Zr", "4c", 0.2446, 0.25, 0.1102], ["Se", "4c", 0.0062, 0.25, 0.8424], ["Se", "4c", 0.1513, 0.25, 0.4086], ["O", "4c", 0.0579, 0.25, 0.9847], ["O", "4c", 0.1354, 0.25, 0.7406], ["O", "4c", 0.2882, 0.25, 0.3074], ["O", "4c", 0.4811, 0.25, 0.1523], ["O", "8d", 0.1107, 0.5195, 0.1763], ["O", "8d", 0.1668, 0.0077, 0.49]]}}, "values": {"formation_energy_eV_per_atom": -1.436, "energy_above_hull_meV_per_atom": 31, "cohesive_energy_eV_per_atom": 4.48, "band_gap_eV": 3.61, "gap_is_direct": true, "least_direct_gap_eV": 3.61, "density_g_per_cm3": 4.32, "volume_Å3_per_atom": 13.16, "magnetic_order": "none", "dimensions_of_bonding": 3, "is_polar": false, "nearest_neighbours_Å": {"Se–O": 1.59, "Zr–O": 2.06}, "neighbours": {"Zr": "7 O at 2.06 to 2.27 Å", "Se1 and Se2": "4 O at 1.59 to 1.65 Å [SeO₄ tetrahedron, angles 104 to 117°]", "O1, O3, O4, O5 and O6": "1 Se at 1.64 to 1.65 Å and 1 Zr at 2.06 to 2.27 Å (Se–O–Zr 130 to 164°)", "O2": "1 Se at 1.59 Å"}, "lowest_mixture_of_other_formulas": [{"formula": "Zr(SeO3)2", "space_group": "P2_1/c", "share_of_atoms": 0.818, "formation_energy_eV_per_atom": -1.786, "structure_is_by_analogy": true}, {"formula": "O2", "space_group": "C2/m", "share_of_atoms": 0.182, "formation_energy_eV_per_atom": -0.028, "structure_is_from": "the Materials Project"}], "energy_above_that_mixture_meV_per_atom": 31}, "notes_on_the_results": {"notes": ["Through its 7 O, Zr shares corners with 7 Se. Through its 4 O, Se1 shares corners with 3 Zr. Through its 4 O, Se2 shares corners with 4 Zr.", "The formation energy is relative to ω-Zr (lower in r²SCAN than its usual form), trigonal Se and O₂ molecules.", "No moments survive from a start with parallel spins.", "The band gap is direct, at Γ."]}, "run_times": {"relaxation_and_ground_state": ["The learned potential PET-MAD, first guess at the structure, which DFT may not use (44 atoms): 18 s on 4 vCPUs (AMD EPYC).", "r²SCAN single point, 2 runs (44 atoms): 18 s (16 k-points, spin-polarised) and 25 s (80 k-points) on 16 vCPUs.", "r²SCAN relaxation (44 atoms, 16 k-points, 8 steps): 20 s on 16 vCPUs (Intel Xeon).", "r²SCAN single point with band energies (44 atoms, 16 k-points, bands at 42 k-points): 13 s on 16 vCPUs (AMD EPYC).", "r²SCAN single point with band energies (44 atoms, 16 k-points, bands at 4 k-points): 42 s on 4 vCPUs (Intel Xeon).", "Together these used 24 vCPU-minutes."]}}